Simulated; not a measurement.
{"formula": "C10H12O3N2", "space_group": "P1", "property": "relaxed structure and formation energy", "method": {"name": "r²SCAN+rVV10", "program": "dft", "known_error": "On molecular and organic crystals with hydrogen in our tests, none with a Hubbard U, it put 14 formation energies 0.1 eV per atom below their measured enthalpies, and made volumes 5% too small, on average. Its competing phases and elements may have used any of our builds. Put on one zero, their energies agreed within 0.13 meV per atom in nine of ten, but about one magnetic run in fifty ended in another state."}, "notes": ["The hull is built from a list of measured and predicted phases of these elements, in the same method. Most of those were relaxed by a learned potential and then loosely by DFT, which in a few left the potential's cell as it was.", "The formation energy leaves out zero-point energy, which matters with so much hydrogen, and in our tests those of compounds rich in N–H bonds lay 0.06 to 0.19 eV per atom below their measured enthalpies.", "The cohesive energy is relative to free atoms, and not to free molecules.", "An organic compound can lie far above the hull and still keep, since its bonds change only over high barriers.", "A label such as C1 counts that element's sites, in the structure's order.", "The formation energy is relative to graphite, H₂ molecules, O₂ molecules and N₂ molecules.", "Our list of phases has no other structure of this formula, so none was compared.", "In a crystal of molecules, the gap in r²SCAN+rVV10 was typically 35 to 45% narrower than by G₀W₀ in our tests."], "structure": {"cell": {"a": 4.699, "b": 6.052, "c": 9.84, "alpha": 73.67, "beta": 84.32, "gamma": 79.02}, "sites": [["C", "1a", 0, 0, 0], ["C", "1a", 0.0119, 0.4724, 0.3164], ["C", "1a", 0.0481, 0.8953, 0.8734], ["C", "1a", 0.0871, 0.4636, 0.4645], ["C", "1a", 0.1665, 0.2492, 0.2786], ["C", "1a", 0.3512, 0.5996, 0.6059], ["C", "1a", 0.5182, 0.7836, 0.5884], ["C", "1a", 0.6244, 0.3819, 0.9418], ["C", "1a", 0.6546, 0.9381, 0.5756], ["C", "1a", 0.8775, 0.8253, 0.1266], ["H", "1a", 0.1108, 0.0933, 0.3557], ["H", "1a", 0.1026, 0.2551, 0.1741], ["H", "1a", 0.1206, 0.0215, 0.7801], ["H", "1a", 0.2055, 0.0352, 0.0252], ["H", "1a", 0.1514, 0.626, 0.6707], ["H", "1a", 0.2141, 0.739, 0.8977], ["H", "1a", 0.2899, 0.7016, 0.1912], ["H", "1a", 0.4019, 0.2375, 0.274], ["H", "1a", 0.4766, 0.4286, 0.6544], ["H", "1a", 0.7752, 0.0753, 0.5677], ["H", "1a", 0.777, 0.4813, 0.3205], ["H", "1a", 0.846, 0.8494, 0.8526], ["O", "1a", -0.0063, 0.3348, 0.5703], ["O", "1a", 0.2735, 0.6034, 0.4652], ["O", "1a", 0.6158, 0.8195, 0.141], ["N", "1a", 0.0789, 0.677, 0.2096], ["N", "1a", 0.7988, 0.2128, 0.9688]], "relaxed_in": "r²SCAN+rVV10", "before_relaxation": {"source": "a measured one from the Crystallography Open Database", "space_group": "P1", "cell": {"a": 4.757, "b": 6.225, "c": 10.116, "alpha": 72.97, "beta": 85.49, "gamma": 80.83}, "sites": [["C", "1a", 0, 0, 0], ["C", "1a", 0.0092, 0.4867, 0.311], ["C", "1a", 0.0744, 0.9032, 0.8819], ["C", "1a", 0.0879, 0.4704, 0.4547], ["C", "1a", 0.1529, 0.2746, 0.2722], ["C", "1a", 0.3483, 0.6002, 0.5961], ["C", "1a", 0.5136, 0.783, 0.5827], ["C", "1a", 0.6192, 0.3502, 0.9296], ["C", "1a", 0.6425, 0.9284, 0.5739], ["C", "1a", 0.8802, 0.8247, 0.1216], ["H", "1a", 0.0881, 0.1426, 0.3355], ["H", "1a", 0.105, 0.2852, 0.1799], ["H", "1a", 0.1302, 0.0189, 0.8026], ["H", "1a", 0.1724, 0.04, 0.0283], ["H", "1a", 0.1793, 0.6172, 0.6545], ["H", "1a", 0.2293, 0.7809, 0.906], ["H", "1a", 0.2463, 0.7205, 0.199], ["H", "1a", 0.3558, 0.2629, 0.2769], ["H", "1a", 0.4609, 0.4548, 0.6377], ["H", "1a", 0.7466, 0.0459, 0.5668], ["H", "1a", 0.8028, 0.4877, 0.3122], ["H", "1a", 0.912, 0.847, 0.8607], ["O", "1a", 0.0022, 0.34, 0.5559], ["O", "1a", 0.2683, 0.611, 0.4589], ["O", "1a", 0.6306, 0.8093, 0.1341], ["N", "1a", 0.0756, 0.688, 0.2065], ["N", "1a", 0.7923, 0.1997, 0.9623]]}}, "values": {"formation_energy_eV_per_atom": -0.149, "energy_above_hull_meV_per_atom": 319, "cohesive_energy_eV_per_atom": 4.71, "band_gap_eV": 4.97, "gap_is_direct": false, "least_direct_gap_eV": 5.0, "density_g_per_cm3": 1.31, "volume_Å3_per_atom": 9.75, "magnetic_order": "none", "dimensions_of_bonding": 0, "is_polar": true, "nearest_neighbours_Å": {"H–N": 1.02, "C–H": 1.07, "C–N": 1.17, "C–C": 1.2, "C–O": 1.21}, "neighbours": {"C1 and C2": "1 H at 1.09 Å, 1 N at 1.42 to 1.44 Å and 2 C at 1.52 to 1.53 Å", "C3 and C5": "3 H at 1.09 Å and 1 C at 1.53 Å", "C4": "2 O at 1.21 and 1.33 Å (124° apart) and 1 C at 1.52 Å", "C6": "2 H at 1.09 Å (109° apart), 1 C at 1.44 Å and 1 O at 1.46 Å (C–C–O 107°)", "C7": "2 C at 1.20 and 1.44 Å (179° apart)", "C8": "1 N at 1.17 Å", "C9": "1 H at 1.07 Å and 1 C at 1.20 Å", "C10": "1 O at 1.23 Å, 1 N at 1.34 Å (O–C–N 125°) and 1 C at 1.53 Å", "H1, H2, H3, H4, H5, H6, H8, H9, H10, H11 and H12": "1 C at 1.07 to 1.09 Å", "H7": "1 N at 1.02 Å, facing 1 O at 1.78 Å (N–H···O 165°)", "O1 and O3": "1 C at 1.21 to 1.23 Å", "O2": "2 C at 1.33 and 1.46 Å (115° apart)", "N1": "1 H at 1.02 Å and 2 C at 1.34 and 1.44 Å (C–N–C 122°)", "N2": "2 C at 1.17 and 1.42 Å (177° apart)"}, "lowest_mixture_of_other_formulas": [{"formula": "NH3·H2O", "space_group": "Pbca", "share_of_atoms": 0.518, "formation_energy_eV_per_atom": -0.675}, {"formula": "C", "share_of_atoms": 0.37}, {"formula": "H2O", "space_group": "R-3", "share_of_atoms": 0.111, "formation_energy_eV_per_atom": -1.067, "structure_is_from": "the Materials Project"}], "energy_above_that_mixture_meV_per_atom": 319}, "measured": ["Measured at 298 K: a = 4.757 Å, b = 6.225 Å, c = 10.116 Å, α = 72.97°, β = 85.49° and γ = 80.83° (Journal of Materials Chemistry, 2007; COD 7202788). The relaxed volume is 6.8% smaller. In the measured cell, the relaxed fractional coordinates put every atom but H within 0.24 Å of its measured place, and every H within 0.35 Å. A measured place of H is often rough, above all where it was found with X-rays, which hardly see H and put it too near the atom that it is bonded to. One C atom's nearest C in the measured crystal lies at 1.15 Å, and in the relaxed one those two lie 1.20 Å apart. One C atom's nearest N in the measured crystal lies at 1.13 Å, and in the relaxed one those two lie 1.17 Å apart. Either the calculation or the measurement may be at fault, since published coordinates are often much less sure than the cell.", "Measured: volume 10.47 Å³/atom (298 K, diffraction)."], "notes_on_the_results": {"notes": ["DFT reaches this structure both by itself and after a learned potential has taken the relaxation's first steps. No distortion of lower symmetry was looked for, except any that an order of spins or orbitals brings, so the crystal may be unstable against one.", "Its volume ends 7% smaller than in the measured structure from which it began. The calculation leaves out thermal and zero-point expansion.", "The strongest bonds, judged by their lengths, form separate C₁₀H₁₂O₃N₂ groups, and the shortest contact between those is H–O at 1.78 Å. Between atoms other than H it is O–N at 2.78 Å.", "No moments survive from a start with parallel spins.", "The band gap is indirect, from the zone-boundary point k = (0, 0, 0.5) to the zone-boundary point k = (0, 0.5, 0). The least direct gap lies at the zone-boundary point k = (0, 0.5, 0). Here k is in the reciprocal axes of the conventional cell."]}, "run_times": {"relaxation_and_ground_state": ["The learned potential PET-MAD, first guess at the structure, which DFT may not use (27 atoms): 21 s on 4 vCPUs (AMD EPYC).", "r²SCAN+rVV10 single point, 2 runs (27 atoms, 40 k-points, spin-polarised): 10 to 11 s each on 16 vCPUs (AMD EPYC).", "r²SCAN+rVV10 relaxation, 3 runs (27 atoms): from 19 s (168 k-points, 2 steps) to 22 s (24 k-points, 15 steps) on 16 vCPUs (AMD EPYC), summing to 61 s.", "r²SCAN+rVV10 single point with band energies, 2 runs (27 atoms, 40 k-points): 9 s (bands at 52 k-points) and 15 s (bands at 155 k-points) on 16 vCPUs (AMD EPYC).", "Together these used 30 vCPU-minutes."]}}